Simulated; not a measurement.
{"fragment": "Ru(dmbd)(CO)3", "formula": "RuC9H10O3", "covered_by": "O*, 8 in the cell, or 5.0 a nm²", "abbreviations": {"dmbd": "2,3-dimethylbutadiene, C6H10"}, "face": "Ru(0001)", "about": "Part of a network of reactions for the thermal atomic layer deposition of Ru on itself. The slab was cut from the crystal at rev-vdW-DF2's lattice (a = 2.711, c = 4.276 Å), and is 6.4 Å thick, with its lowest 50% of atoms held. In rev-vdW-DF2's tests of this slab with Cl, CO and an adatom, a finer k-mesh than the energies' moved an energy of adsorption by up to 0.01 eV (0.5%), a wider cell (where the site was the same) by 0.01 eV (0.6%), and more held layers by 0.07 eV (3.3%), where the percentages are of those energies' mean size.", "method": "Plane-wave PAW DFT in our DFT code. rev-vdW-DF2 made the structures and vibrations, from starts that learned potentials proposed, and r²SCAN+rVV10, optB88-vdW and RPBE are single points on those structures. optB88-vdW is close kin to rev-vdW-DF2, so their agreement shows little. RPBE has no dispersion, so it binds large fragments too weakly, to the slab and to each other. A star marks what is adsorbed. Energies are electronic, with no zero-point energy unless they say so. PET-MAD ran with D3 dispersion. The slab is Ru100, with its lowest 50 atoms held, in a cell of 1.59 nm² by 27.5 Å, with a dipole correction. Its k-mesh is 2×2 shifted for structures and 3×3 shifted for energies, which are extrapolated from a Gaussian smearing of 0.2 eV. Each energy had a search for lower electronic states. rev-vdW-DF2's also tested for a magnet, and the other methods have spin only where it found one. In a bond or a structure the slab's atoms are marked (s) and the layer's (l), and z is from the slab's highest atom under the layer alone. Atoms count as bonded within 1.22 times the sum of their covalent radii plus 0.1 Å, and hollows of different stacking aren't told apart. Wavenumbers are with the slab held still, so by the reduced mass the stretch of a bond to one of its atoms is too low, by up to about half where that atom is much the lighter. The layer is held still too, so the stretch of a heavy atom's bond to one of its light atoms can be several times too low. The layer's copies are spectators, and whatever the equation names is added to them. Every structure has that same count, which stay whole on the slab but are arranged anew, and its energy is taken against the layer alone, as its own search arranged it, which needn't be the lowest way. What is added can squeeze the spectators into the rest of a small cell, which can cost more than on a wide face at this coverage. Only a metal atom that is added, bare or in a complex, may bond to spectators, and not if one of its ligands is their like. Any other bond to one counts as another species, and so as another step. Whether such a layer would form, or last at a process's temperature, isn't tested here.", "the_layer_alone_in_rev-vdW-DF2": {"copies_by_their_bonds": {"O to 3 Ru": 8}}, "known_errors": ["Against 9 binding energies of H, O and small molecules on Ru, Rh and Ir, derived from measurements, the mean absolute error was 0.33 eV (29% of the mean size) in rev-vdW-DF2, 0.49 (43%) in r²SCAN+rVV10, 0.33 (29%) in optB88-vdW and 0.29 (25%) in RPBE. In rev-vdW-DF2, all of them were too strong. RPBE's error is mostly that of NH₃ and two alkanes, which it binds too weakly or not at all. In rev-vdW-DF2, 7 differences between them of over 0.2 eV (0.61 on average) were 25% off, and 100% had the right sign. So rev-vdW-DF2 missed our pass mark (0.2 eV and 25%, with differences under 50% off and 85% right in sign). Trends between faces are barely tested. No measured case had a halogen, a precursor or a large ligand, or was on Mo or a compound.", "In all 26 whole reactions that were checked against tabulated enthalpies (of metal halides, carbonyls and RuO₄), all four methods put the way from the gaseous precursor to the film too far uphill, by a mean 1.6 to 1.9 eV a molecule (47% to 57% of the mean size). Their spread doesn't show this error, and how it's shared among the steps is unknown.", "That check is of clean faces. Among spectators only two values were checked, water's binding among O on Ru and CO's barrier to burning among O on Rh (with 0.44 of a layer, against the measured 0.5), and the mean absolute error was 0.18 eV (20% of the mean size) in rev-vdW-DF2, 0.33 (37%) in r²SCAN+rVV10, 0.18 (21%) in optB88-vdW and 0.27 (30%) in RPBE. These are too few for a pass.", "A lower arrangement may exist. A fragment that is no step's reactant has seldom had such a start.", "Of 161 random states and tops on covered faces, a search twice as long from another seed found one lower by over 0.1 eV for 29 (18%), by 1.12 eV at most, and only a higher one for 25. It found one for 1 of the 2 that had none.", "In 14 random cases with no spin in the narrower cells, VASP's r²SCAN+rVV10 gave the saddles' heights over their two ends within 0.008 eV of this program's on average (1.0% of their mean size), and 0.04 eV at worst."], "search": "The learned potential PET-MAD relaxed 56 starts, and then 48 changes to the lowest. The starts brought the free molecule down onto the layer or into a hole in it, or took its poses from the clean face, so a lower form may lie behind a barrier. Some were set aside, as it broke up (1 start). Another learned potential relaxed the lowest again. DFT relaxed 6 of the proposed structures. The given state is from one that was taken from the path of a step.", "reaction": "Ru(dmbd)(CO)3(g) → Ru(dmbd)(CO)3*", "its_energy_eV": {"covered": {"rev-vdW-DF2": -3.02, "r²SCAN+rVV10": -3.5, "optB88-vdW": -2.76, "RPBE": -0.23, "range": "3.27 eV, 138% of their mean size (0.74 eV without RPBE)", "signs": "agree"}, "clean": {"rev-vdW-DF2": -3.77, "r²SCAN+rVV10": -4.39, "optB88-vdW": -3.63, "RPBE": -0.92}}, "rise_from_the_clean_face_eV": {"rev-vdW-DF2": 0.75, "r²SCAN+rVV10": 0.88, "optB88-vdW": 0.87, "RPBE": 0.69, "range": "0.19 eV, 24% of their mean size (0.13 eV without RPBE)", "signs": "agree"}, "entrance": "PET-MAD pressed the molecule through the layer onto the slab and lifted it off in several ways, and DFT relaxed only the highest point of the lowest one or two, with the height of its centre held and springs that keep its bonds from stretching far, which can raise it. A point whose layer then moved by over 0.8 Å is passed over, so the easiest way in may be lower. It lay 3.3 Å from the slab, and at -0.45 eV against the free molecule in rev-vdW-DF2. So no clear barrier over the gas was seen, but the potential may hide one further in.", "in_rev-vdW-DF2": {"bonded": "Ru to 3 Ru; C to 3 Ru (×3); O to 1 Ru (×3)", "bonded_on_the_clean_face": "Ru to 3 Ru; C to 1 Ru (×2); C to 3 Ru; C to 2 Ru; O to 1 Ru", "bonds_to_the_slab_Å": {"Ru1–Ru(s)": [2.64, 2.76, 2.91], "C18–Ru(s)": [2.06, 2.32, 2.32], "O19–Ru(s)": [2.22], "C20–Ru(s)": [2.03, 2.23, 2.33], "O21–Ru(s)": [2.27], "C22–Ru(s)": [2.17, 2.22, 2.25], "O23–Ru(s)": [2.19]}, "own_bonds_Å": {"Ru1–C2": 2.18, "Ru1–C5": 2.21, "C2–C5": 1.44, "C5–C6": 1.5, "Ru1–C10": 2.25, "C5–C10": 1.44, "Ru1–C11": 2.23, "C10–C11": 1.43, "C10–C14": 1.5, "Ru1–C18": 2.03, "C18–O19": 1.24, "Ru1–C20": 2.22, "C20–O21": 1.24, "Ru1–C22": 2.02, "C22–O23": 1.24}, "bader_charge_e": -1.06, "bader_charges_e": {"Ru1": 0.68, "C2": -0.1, "C5": -0.07, "C6": 0.03, "C10": -0.06, "C11": -0.14, "C14": 0.03, "C18": 0.45, "O19": -1.07, "C20": 0.45, "O21": -1.06, "C22": 0.43, "O23": -1.06}, "work_function_eV": {"the_layer_alone": 5.69, "with_it": 4.87}, "wavenumbers_cm-1": "41 67 79 106 110 127 151 160 164 181 194 215 220 251 276 282 300 316 343 345 357 376 392 400 423 429 441 461 462 476 501 531 591 710 781 827 895 930 967 978 981 991 1011 1020 1173 1269 1330 1366 1367 1384 1421 1424 1436 1443 1450 1451 1457 1466 1478 2937 2938 3005 3011 3037 3039 3044 3066 3120 3122", "to_the_nearest_spectators_Å": ["C22–O(l) 3.03", "C20–O(l) 3.13", "O23–O(l) 3.43"], "structure_Å": "Ru1 0.00 0.00 2.19; C2 -1.14 0.54 3.97; H3 -0.83 1.55 4.25; H4 -2.22 0.39 3.92; C5 -0.33 -0.60 4.29; C6 -0.93 -1.91 4.71; H7 -0.88 -2.00 5.81; H8 -1.99 -1.95 4.43; H9 -0.42 -2.78 4.28; C10 1.09 -0.42 4.12; C11 1.51 0.84 3.60; H12 1.08 1.78 3.94; H13 2.53 0.91 3.23; C14 2.10 -1.48 4.40; H15 2.97 -1.39 3.73; H16 2.47 -1.33 5.43; H17 1.71 -2.50 4.33; C18 -0.09 1.92 1.54; O19 -0.19 3.05 2.04; C20 0.98 -1.88 1.51; O21 0.94 -2.97 2.09; C22 -1.80 -0.66 1.54; O23 -2.83 -1.15 2.04; Ru(s) -0.47 -1.27 -0.07; Ru(s) -1.75 1.10 0.14; Ru(s) 0.94 1.21 -0.10; Ru(s) -0.40 3.51 -0.12; Ru(s) 0.92 -3.54 -0.11; Ru(s) 2.24 -1.20 0.07; Ru(s) -3.17 -1.23 -0.11; O(l) -3.18 2.01 1.22; O(l) 3.72 -0.38 1.24; O(l) -5.77 -2.71 1.20"}, "doubts": ["Some of these results are doubtful; see the notes after them."], "notes_on_the_results": {"doubts": ["Ru(dmbd)(CO)3* on the clean face has a ligand that touches its Ru only by another atom than the usual C, which is 2.70 Å away.", "In rev-vdW-DF2 1 of 4 starts of Ru(dmbd)(CO)3* on the clean face didn't stay as they were. The lowest of those became Ru(dmbd)(CO)2* + CO*, 0.15 eV above the given state, which may be short-lived."]}, "run_times": ["a search for a fragment's layers with the learned potential PET-MAD (137 atoms): 3,325 s on 16 vCPUs (AMD EPYC).", "anneals by molecular dynamics, and relaxations with a learned potential, and not DFT (108 atoms): 91 s on one shared H100.", "relaxations with a learned potential, and not DFT, 2 runs (108 to 131 atoms): 1 to 2 s each on one shared H100.", "rev-vdW-DF2 relaxation of a slab in our DFT code, 10 runs (108 to 131 atoms): 76 to 1,607 s each on 16 vCPUs (AMD EPYC, Intel Xeon).", "rev-vdW-DF2 single point on a slab in our DFT code, with a search for lower electronic states, 4 runs (108 to 131 atoms): 48 to 2,157 s each on 16 vCPUs (AMD EPYC, Intel Xeon).", "a search for a fragment's poses with the learned potential PET-MAD (123 atoms): 978 s on 16 vCPUs (AMD EPYC).", "a search for a fragment's poses among spectators with the learned potential PET-MAD, 2 runs (131 atoms): 1,073 to 1,128 s each on 16 vCPUs (AMD EPYC, Intel Xeon).", "r²SCAN+rVV10 single point on a slab in our DFT code, with a search for lower electronic states, 3 runs (108 to 131 atoms): 284 to 707 s each on 16 vCPUs (AMD EPYC).", "optB88-vdW single point on a slab in our DFT code, with a search for lower electronic states, 3 runs (108 to 131 atoms): 93 to 226 s each on 16 vCPUs (AMD EPYC, Intel Xeon).", "RPBE single point on a slab in our DFT code, with a search for lower electronic states, 3 runs (108 to 131 atoms): 75 to 122 s each on 16 vCPUs (AMD EPYC, Intel Xeon).", "rev-vdW-DF2 force constants of an adsorbate by finite differences in our DFT code, 4 runs (131 atoms): 1,373 to 5,726 s each on 16 vCPUs (AMD EPYC, Intel Xeon).", "rev-vdW-DF2 relaxation with a molecule's height held in our DFT code, with the learned potential PET-MAD choosing the steps, 2 runs (131 atoms): 352 to 549 s each on 16 vCPUs (AMD EPYC).", "a run of our DFT code that needed more memory (131 atoms): 899 s on 16 vCPUs (AMD EPYC).", "rev-vdW-DF2 single point on a slab in our DFT code, with a search for lower electronic states (131 atoms): 399 s on 32 vCPUs (AMD EPYC)."]}